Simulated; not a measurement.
{"formula": "YPt2ZnGa", "space_group": "I-4m2", "property": "Bader charges", "method": {"name": "r²SCAN, with Bader's analysis of the density", "program": "our DFT code", "known_error": "In our tests on over 100 crystals, our DFT code's and VASP's mean charges of an element differed by 0.01 e in the median, and by about 0.3 e at most, in perchlorates, where our DFT code's match a calculation with all the electrons."}, "notes": ["A Bader charge is not an oxidation state: in a salt it's usually smaller, and in an alloy it also counts how the atoms share the space.", "Our own script averages the atoms' charges, and gives any maximum of the density on a bond between two like atoms of a non-metal or metalloid to those atoms.", "Electrons between the atoms, as in an electride, count as an atom's unless the density has a maximum there.", "The values leave out spin–orbit coupling."], "structure": {"cell": {"a": 3.888, "c": 12.091}, "sites": [["Y", "2a", 0, 0, 0], ["Pt", "4e", 0, 0, 0.3888], ["Zn", "2c", 0, 0.5, 0.25], ["Ga", "2d", 0, 0.5, 0.75]], "relaxed_in": "r²SCAN", "starting_structure": "a calculated one from the Alexandria database"}, "values": {"mean_charges_e": {"Y": 1.87, "Pt": -1.43, "Zn": 0.43, "Ga": 0.55}, "mean_basin_volumes_Å3": {"Y": 14.9, "Pt": 24.8, "Zn": 12.8, "Ga": 13.9}}, "ground_state": {"method": "r²SCAN", "program": "our DFT code", "energy_above_hull_meV_per_atom": 41, "magnetic_order": "none"}, "run_times": {"this_property": ["Our DFT code, r²SCAN single point with Bader charges (5 atoms, 972 k-points): 22 s on 4 vCPUs (AMD EPYC)."]}}